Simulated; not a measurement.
{"formula": "SrTi(BO3)2", "space_group": "R-3", "property": "surface energy and band edges", "of": {"face": "(0 0 0 1)", "termination": "half a plane of Sr, with BO3 at 1.55 Å beneath it as cut"}, "method": {"name": "r²SCAN on a slab, with HSE06 for the band edges that are marked so", "program": "dft", "known_error": "In our tests on ten faces, ionisation energies were on average 0.4 eV off in HSE06 and 0.8 in r²SCAN, and up to 1.1 and 1.7 too low (MgO), and seven faces' affinities 0.3 and 0.4 eV off on average, and up to 0.9 and 1.2; the surface energy is untested."}, "notes": ["The band edges are the crystal's own, and leave out the face's states in the gap.", "The cut leaves half of one plane on each side, and a face that ends in a whole plane can have very different values.", "The cut breaks 14.3 Sr–O (2.56 Å) bonds per nm², for the two new faces together.", "The slab is bare and stoichiometric. A learned potential (PET-OMat) chose its cut and starting positions, from which r²SCAN relaxed it, with its middle held. A reconstruction may have been missed.", "The remaining notes are on the crystal's structure and ground state.", "In a wide-gap oxide of Ti, V, Nb, Ta, Mo or W, the gap in r²SCAN is typically 0 to 15% below the measured edge of absorption, by our tests."], "structure": {"cell": {"a": 4.916, "c": 16.144}, "sites": [["Sr", "3a", 0, 0, 0], ["Ti", "3b", 0, 0, 0.5], ["B", "6c", 0, 0, 0.2352], ["O", "18f", 0.026, 0.4291, 0.9045]], "relaxed_in": "r²SCAN", "starting_structure": "a calculated one, made by putting other elements into a structure from the Materials Project or the Crystallography Open Database and relaxing it with the learned potential PET-OMat", "slab": {"atoms": 80, "thickness_A": 21.5, "surface_cell": {"a": 4.92, "b": 8.52, "gamma": 90.0}}}, "values": {"surface_energy_J_per_m2": 0.92, "ionisation_energy_eV": 4.81, "electron_affinity_eV": 1.33, "ionisation_energy_hse06_eV": 5.65, "electron_affinity_hse06_eV": 0.82, "gap_at_face_eV": 3.28, "filled_surface_states_above_valence_top_eV": 0.2, "tensile_surface_stress_averaged_over_directions_N_per_m": -3.1, "outer_atoms_move_out_from_slab_middle_A": {"Sr": -0.73}}, "ground_state": {"method": "r²SCAN", "program": "dft", "energy_above_hull_meV_per_atom": 8, "magnetic_order": "none"}, "run_times": {"this_property": ["The learned potential PET-OMat, first guess at the structure, which DFT may not use (10 atoms): 14 s on 4 vCPUs (Intel Xeon).", "The learned potential PET-OMat, screening and relaxations of candidate slabs, 3 runs (at most 128 atoms): from 2.7 min (1 face) to 13 min (14 faces) on 16 vCPUs (AMD EPYC), summing to 19 min.", "r²SCAN relaxation in a fixed cell, 6 runs (cell with vacuum): from 16 s (40 atoms, 12 k-points, 8 steps) to 40 s (80 atoms, 8 k-points, 5 steps) on 16 vCPUs, summing to 2.9 min.", "r²SCAN single point, 6 runs: from 8 s (10 atoms, 140 k-points) to 51 s (40 atoms, 15 k-points, cell with vacuum) on 4 vCPUs, summing to 2.5 min.", "r²SCAN single point, 6 runs: from 8 s (20 atoms, 75 k-points) to 34 s (80 atoms, 15 k-points, cell with vacuum) on 16 vCPUs (AMD EPYC), summing to 1.9 min.", "r²SCAN single point with band energies, 3 runs (bands at 29 k-points, cell with vacuum): from 38 s (60 atoms, 15 k-points) to 75 s (80 atoms, 15 k-points) on 16 vCPUs (AMD EPYC), summing to 2.7 min.", "r²SCAN single point with band energies, 2 runs (10 atoms, bands at 1 k-point): 5 s (4×4×4 k-mesh) and 5 s (81 k-points) on 4 vCPUs (AMD EPYC).", "HSE06 single point with band energies (10 atoms, 4×4×4 k-mesh, bands at 3 k-points): 9 s on 16 vCPUs (AMD EPYC).", "HSE06 single point, 3 runs (6 k-points, cell with vacuum): from 22 s (30 atoms) to 47 s (60 atoms) on 16 vCPUs (AMD EPYC), summing to 1.8 min.", "Together these used 7.7 vCPU-hours.", "These runs were for 3 cuts of its faces together."]}}